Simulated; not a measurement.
{"formula": "Ti2Ge", "space_group": "P4/nmm", "property": "Bader charges", "method": {"name": "r²SCAN, with Bader's analysis of the density", "program": "our DFT code", "known_error": "In our tests on over 100 crystals, our DFT code's and VASP's mean charges of an element differed by 0.01 e in the median, and by about 0.3 e at most, in perchlorates, where our DFT code's match a calculation with all the electrons."}, "notes": ["Sites are numbered by element in the order of the structure's list, and are given only where an element's atoms differ by 0.05 e or more.", "A Bader charge is not an oxidation state: in a salt it's usually smaller, and in an alloy it also counts how the atoms share the space.", "Our own script averages the atoms' charges, and gives any maximum of the density on a bond between two like atoms of a non-metal or metalloid to those atoms.", "Electrons between the atoms, as in an electride, count as an atom's unless the density has a maximum there.", "The remaining notes are on the crystal's structure and ground state.", "r²SCAN can give a metal moments that are too large, or that the real one lacks, and can choose the wrong order."], "caution": "The crystal's structure or ground state is in some doubt; see the notes after the results.", "structure": {"origin_choice": 2, "cell": {"a": 3.708, "c": 7.133}, "sites": [["Ti", "2a", 0.75, 0.25, 0], ["Ti", "2c", 0.25, 0.25, 0.3576], ["Ge", "2c", 0.25, 0.25, 0.7252]], "relaxed_in": "r²SCAN", "starting_structure": "a calculated one from the Alexandria database"}, "values": {"mean_charges_e": {"Ti": 0.98, "Ge": -1.96}, "charges_of_unlike_sites_e": {"Ti1": 0.72, "Ti2": 1.24}, "mean_basin_volumes_Å3": {"Ti": 12.3, "Ge": 24.5}}, "ground_state": {"method": "r²SCAN", "program": "our DFT code", "energy_above_hull_meV_per_atom": 25, "magnetic_order": "antiferromagnetic"}, "notes_on_the_results": {"notes": ["The remaining notes are on the crystal's structure and ground state.", "The crystal lies 25 meV per atom above another structure of this formula, one from Alexandria in space group P-62m.", "In its magnetic order, a distortion strains the crystal by up to 0.5% and shifts atoms by up to 0.01 Å, which is averaged out in the structure that is given."]}, "run_times": {"this_property": ["Our DFT code, r²SCAN single point with Bader charges (24 atoms, 288 k-points, spin-polarised): 2.0 min on 16 vCPUs (AMD EPYC)."]}}